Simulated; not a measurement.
{"formula": "CuVO3", "space_group": "R-3", "property": "point defect", "of": {"defect": "N on O's site"}, "method": {"name": "HSE06 supercell at one k-point, with the atoms held where r²SCAN left them after a search in PBEsol, and corrected for its size", "program": "VASP 6.6.1, with our DFT code for the band gap and the permittivities, and pydefect 0.10.1 for the correction", "known_error": "Only two deep acceptors' levels were checked, which were 0.06 and 0.13 eV deeper than measured."}, "notes": ["Charges from +1 to −1 were calculated, in a supercell of 80 atoms whose images lie 9.9 Å apart. There, at one mean-value k-point, away from Γ, VASP relaxed seven defect structures with PBEsol, and then, with r²SCAN, the best at each charge that the defect held. A relaxation stops, often at its first step in the second functional, once it is predicted to gain under 4 meV more in the first or 8 meV in the second, and that gain is counted. One that runs out of steps may have up to 50 meV left. The size correction (after Kumagai and Oba) uses a static permittivity of 17 to 46 by axis.", "Only the nearest neighbours are listed, so longer bonds may be left out.", "The remaining notes are on the crystal's structure and ground state.", "r²SCAN puts Cu's and Ag's filled d levels too high, so such a compound's gap is typically 0.8 to 1.5 eV too narrow, and can close."], "caution": "Some of these results are doubtful; see the notes after them.", "structure": {"cell": {"a": 4.929, "c": 14.059}, "sites": [["Cu", "6c", 0, 0, 0.1415], ["V", "6c", 0, 0, 0.3552], ["O", "18f", 0.0078, 0.37, 0.9237]], "relaxed_in": "r²SCAN", "starting_structure": "a calculated one from the Materials Project"}, "values": {"host_band_gap_eV": 1.45, "stable_charges": null, "transition_levels": [{"charges": "0/-1", "above_valence_band_eV": null, "below_conduction_band_eV": null}]}, "ground_state": {"method": "r²SCAN", "program": "our DFT code", "energy_above_hull_meV_per_atom": 0, "magnetic_order": "none"}, "notes_on_the_results": {"notes": ["VASP then ran HSE06 on two of the defect's structures and on the perfect cell, with the atoms held. Those are the states that were stable in r²SCAN or might become so, and the hybrid hasn't tested any other charge. The valence-band top is the perfect cell's highest level, moved by r²SCAN's step from its k-point to the true top, and the gap of 1.5 eV is HSE06's by our DFT code.", "A carrier that is widely spread in r²SCAN isn't shown to be localised in the hybrid. In so small a cell its exchange with itself and the size correction then make its level too deep, so that isn't settled. In our tests such acceptors came out 0.15 to 0.35 eV deeper than measured.", "As the Fermi level rises through the gap, the defect's charge seems to go from 0 to −1. (0/−1) isn't settled, and came out 0.76 eV above the valence-band top and 0.69 eV below the conduction-band bottom. No positive state was found to be stable in the gap.", "Counting from the valence-band top, the study from r²SCAN's energies, in the same gap, has (0/−1) at 0.14 eV.", "At a charge of −1, it has 2 V at 1.75 to 1.98 Å and 2 Cu at 1.93 to 2.02 Å, where O had 2 V at 1.77 to 2.07 Å and 1 Cu at 2.02 Å. At a charge of 0, with one unpaired electron, it has 2 V at 1.77 to 1.98 Å and 2 Cu at 1.93 to 2.02 Å, where O had 2 V at 1.77 to 2.07 Å and 1 Cu at 2.02 Å.", "At a charge of 0, HSE06 leaves a force of 1.8 eV/Å, net of any in the perfect cell, on an atom, so that state might gain up to some tenths of an eV by relaxing.", "At a charge of 0 the host's own atoms have taken moments in the hybrid, which the runs without spin lack. That can make it far too stable, so these levels and energies can't be trusted."]}, "run_times": {"this_property": ["Our DFT code, r²SCAN single point (10 atoms, 98 k-points): 5 s on 4 vCPUs (AMD EPYC).", "Our DFT code, HSE06 single point with band energies (10 atoms, 196 k-points, bands at 6 k-points): 85 s on 16 vCPUs (AMD EPYC).", "Our DFT code, r²SCAN single point with band energies (10 atoms, 200 k-points, bands at 4 k-points): 5 s on 4 vCPUs (AMD EPYC).", "Our DFT code, r²SCAN DFPT Γ-point phonons, permittivity and Born charges with their ground state (10 atoms, 432 k-points, further k-points of its own for the field's response): 3.4 min on 4 vCPUs (Intel Xeon Platinum 8259CL).", "pydefect, finite-size charge corrections, 6 runs: 2 to 4 s each on 4 vCPUs (AMD EPYC), summing to 17 s.", "Its runs, timed or not, include those on the perfect crystal, and the semilocal search for the defect's structures."]}}